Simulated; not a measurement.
{"material": "amorphous Al₂SiO₅", "defect": "interstitial K", "method": "These results are calculated by density functional theory, in the hybrid HSE06 unless a key names another functional. The film is modelled by 6 periodic cells, with no surface, which were chosen from 8 for a low energy, a wide gap and few dangling bonds. First the learned potential PET-MAD-S 1.6 quenched them from the melt at about 70 K/ps, with springs to keep hot anions from pairing. r²SCAN then aged each by keeping whichever of over 100 local disturbances lowered it, and r²SCAN+rVV10 relaxed it to zero stress. Plain r²SCAN then relaxed its atoms once more. Each site is a random hollow of a cell. The film only relaxes about the defect, and isn't melted or annealed with it, so an impurity that was there during growth may be bonded otherwise. The search can move the defect by a bond or more, and to another place at each charge. Our plane-wave PAW DFT code relaxed each charge at fixed volume and spin, first in r²SCAN (500 eV) from distorted starts and from the neighbouring charges' structures, and then in HSE06 (450 eV) from the best of those, at the k-point (¼, ¼, ¼), with Γ too for the band edges. Spin–orbit coupling and zero-point motion are left out. Charged cells have Kumagai and Oba's correction, and vertical levels that of Gake et al., both in our own code, with the film's dielectric constants from perturbation theory in r²SCAN, at Γ in one to three of its cells.", "known_error": "In our tests, mostly on vacancies, H and main-group guests in oxides and nitrides, a site's thermodynamic level in HSE06 moved by 0.05 eV in VASP at the same structures (root mean square), by 0.2 in a cell four times as large, and by 0.2 with 60% more starts, which moved a mean of six sites by 0.1. Most hardly moved, and a few by 1 eV or more. Those starts moved HSE06's vertical levels by 0.4 eV, and formation energies in both HSE06 and r²SCAN by 0.2, apart from two sites in Si₃N₄. Where we compared them, HSE06's gaps of such cells lay from about 1.5 eV under measured ones (SiO₂ and AlN) to about 1 over (Nb₂O₅), so whether a level near an edge is in a real film's gap isn't settled.", "check_against_measurements": "In HSE06, eleven vertical levels in amorphous oxides were 0.9 eV from measured absorption, photoemission and detrapping energies (root mean square), which misses our bar of 0.6, though an absorption also has the attraction that these leave out. The error in a change was 1.2 eV, against 2.1 for predicting none. HSE06's thermodynamic levels in two silicate glasses failed against redox potentials in melts: under 80% of pairs were in order, and changes were worse than predicting none. A melt compensates each charge and these cells don't, and the errors follow the defect's charge, by about 1 eV for each unit.", "warnings": ["Some of these results are doubtful; see the notes after them."], "definitions": "A level is the Fermi level at which two relaxed charges are equal in energy, whatever barrier lies between them. A vertical level keeps the atoms of its first charge, and has no attraction between electron and hole. Each method's edges are its own highest filled and lowest empty levels of the same cell with nothing added. They can be tail states, and they and the film's own traps can lie on the miscoordinated atoms that a fast quench leaves. U is the level at which a charge gains an electron less that at which it loses one. It is given only at sites where every carrier is on or beside the defect, and the spin on the K changes in both steps with no bond between anions made or broken, so its mean needn't be the difference of the mean levels. A carrier counts as spread if under about half of it lies in a sphere of 15 atoms' volume. So small a cell can't hold a shallow, hydrogen-like state. A state with no unpaired electron is spin-restricted. Each method has its own state of each charge, which is the lowest that it found, except that one with a spread carrier has to be 0.7 eV lower to count, and one with a carrier trapped elsewhere 0.5 eV. Charges that weren't tried can be lower, as the film itself can trap further carriers. A bond is any contact within 0.45 Å of the covalent radii's sum that no third atom bridges at over 80°. Formation energies have the Fermi level at the method's own valence edge, and exchange atoms with bcc K. They leave out what the glass itself gained, where undoing the defect shows a gain. If the K held all the change, its formal valence would be the charge. An atom's spin or share is that in its Voronoi cell.", "charges_tried": ["+1", "0"], "site": "2 of 6", "place_angstrom": [7.93, 2.72, 9.17], "the_host_cells_atoms_by_number_of_bonds_in_r2scan": {"Al": {"4": 16, "5": 11, "6": 1}, "O": {"2": 30, "3": 38, "4": 2}, "Si": {"4": 13, "5": 1}}, "structure_before_relaxing_made_from_the_r2scan_host": {"lattice_angstrom": [[11.079, -0.088, 0.298], [-0.092, 10.997, 0.283], [0.301, 0.283, 11.0]], "positions_angstrom": {"Al1": [8.32, 9.48, 2.45], "Al2": [10.05, 2.22, 4.57], "Al3": [3.9, 4.94, 5.6], "Al4": [10.62, 6.99, 7.63], "Al5": [1.14, 9.15, 8.44], "Al6": [11.02, 3.93, 8.86], "Al7": [6.73, 7.76, 1.26], "Al8": [3.5, 9.99, 9.4], "Al9": [7.45, 3.25, 11.13], "Al10": [9.58, 10.1, 8.43], "Al11": [2.56, 9.08, 6.22], "Al12": [9.04, 7.84, 9.87], "Al13": [9.25, 2.22, 7.67], "Al14": [9.83, 6.77, 1.88], "Al15": [8.51, 3.86, 2.86], "Al16": [9.54, 1.32, 1.43], "Al17": [9.08, 5.54, 4.96], "Al18": [2.67, 10.23, 3.21], "Al19": [0.98, 4.23, 3.86], "Al20": [1.66, 1.98, 1.41], "Al21": [7.14, 1.62, 5.82], "Al22": [6.53, 9.28, 9.59], "Al23": [8.64, 0.31, 10.36], "Al24": [6.57, 4.61, 5.22], "Al25": [4.54, 7.04, 9.1], "Al26": [0.09, 7.11, 4.33], "Al27": [6.05, 2.32, 2.96], "Al28": [8.04, 5.15, 8.1], "O29": [1.95, 9.27, 10.18], "O30": [0.46, 5.68, 8.0], "O31": [9.19, 2.15, 3.0], "O32": [6.58, 2.79, 4.61], "O33": [3.12, 4.11, 4.31], "O34": [7.68, 5.02, 3.88], "O35": [10.85, 0.31, 4.79], "O36": [7.87, 5.13, 6.3], "O37": [8.77, 2.04, 11.02], "O38": [8.8, 9.84, 4.04], "O39": [9.01, 0.75, 8.56], "O40": [4.33, 9.93, 3.52], "O41": [2.69, 5.3, 6.7], "O42": [7.09, 3.27, 1.89], "O43": [9.29, 3.86, 8.23], "O44": [2.78, 7.23, 0.8], "O45": [4.39, 2.6, 2.6], "O46": [6.68, 2.18, 7.42], "O47": [2.12, 1.47, 8.75], "O48": [9.19, 9.67, 6.52], "O49": [2.08, 0.93, 2.95], "O50": [10.76, 4.17, 10.54], "O51": [5.41, 6.93, 7.6], "O52": [6.47, 0.67, 2.85], "O53": [2.1, 10.29, 4.94], "O54": [2.97, 2.56, 10.99], "O55": [4.42, 0.45, 9.49], "O56": [5.19, 3.97, 6.36], "O57": [4.92, 6.14, 10.51], "O58": [1.19, 8.13, 6.9], "O59": [0.13, 1.49, 0.96], "O60": [1.9, 1.23, 6.1], "O61": [2.02, 9.55, 1.78], "O62": [4.74, 0.02, 0.97], "O63": [0.26, 10.78, 8.01], "O64": [2.81, 6.72, 8.91], "O65": [0.75, 2.51, 4.41], "O66": [9.88, 6.75, 10.98], "O67": [11.14, 8.75, 4.73], "O68": [10.19, 6.49, 6.04], "O69": [4.82, 8.81, 9.49], "O70": [8.16, 4.76, 10.61], "O71": [8.91, 10.67, 1.36], "O72": [9.78, 6.63, 3.64], "O73": [10.52, 8.4, 8.78], "O74": [4.28, 3.05, 8.61], "O75": [5.27, 7.12, 1.75], "O76": [6.09, 2.35, 10.58], "O77": [10.08, 4.07, 4.4], "O78": [3.99, 8.23, 5.79], "O79": [9.46, 4.86, 1.74], "O80": [6.57, 9.38, 2.09], "O81": [3.86, 5.07, 1.9], "O82": [1.8, 3.55, 2.3], "O83": [0.22, 7.73, 1.23], "O84": [6.73, 8.28, 5.76], "O85": [7.4, 9.39, 8.09], "O86": [1.94, 4.03, 8.9], "O87": [8.38, 7.82, 1.85], "O88": [5.28, 6.05, 5.12], "O89": [7.28, 7.98, 10.51], "O90": [6.83, 10.92, 5.97], "O91": [6.76, 10.86, 10.44], "O92": [8.91, 6.65, 8.48], "O93": [9.09, 9.67, 10.1], "O94": [6.51, 4.49, 8.61], "O95": [1.26, 5.91, 4.01], "O96": [2.74, 9.84, 7.84], "O97": [8.93, 1.95, 5.95], "O98": [11.11, 2.34, 7.89], "Si99": [5.34, 7.43, 6.08], "Si100": [1.15, 1.21, 7.51], "Si101": [1.43, 0.9, 4.54], "Si102": [9.64, 5.13, 11.1], "Si103": [5.55, 0.85, 10.54], "Si104": [7.43, 9.55, 6.48], "Si105": [10.03, 9.82, 5.03], "Si106": [1.62, 8.35, 0.8], "Si107": [2.1, 5.53, 8.14], "Si108": [5.66, 3.39, 7.85], "Si109": [2.92, 2.74, 9.41], "Si110": [3.39, 3.83, 2.73], "Si111": [5.46, 10.49, 2.56], "Si112": [4.12, 6.33, 0.95], "K113": [7.93, 2.72, 9.17]}}, "gap_in_hse06_ev": 5.74, "gap_in_r2scan_ev": 4.62, "levels": [{"charges": "+1/0", "above_valence_edge_in_hse06_ev": 5.43, "below_conduction_edge_in_hse06_ev": 0.31, "above_valence_edge_in_r2scan_ev": 4.49, "notes_on_hse06": ["Here a carrier lies mainly on the film's atoms beyond the defect's first neighbours at charge 0, in a trap that the film has anyway or that the defect made."]}], "states_in_hse06": [{"charge": "+1", "unpaired_electrons": 0, "lowest_of_the_charges_tried_at_fermi_levels": "below 5.43 eV", "formation_energy_in_r2scan_ev": -4.14, "correction_included_in_hse06_ev": 0.48, "bonds_of_the_added_K": "O at 2.62, O at 2.66, O at 2.80, O at 2.90, O at 2.90 Å", "unpaired_electrons_tried_in_either_method": [0], "starts": {"HSE06": 1, "r²SCAN": 7}, "largest_force_ev_per_angstrom": 0.028, "relaxed_positions_of_atoms_that_moved_over_0.15_angstrom": {"O40": [4.35, 10.07, 3.57], "O46": [6.53, 2.1, 7.34], "K113": [4.42, 0.59, 6.04]}}, {"charge": "0", "unpaired_electrons": 1, "carriers": "some trapped elsewhere in the film", "lowest_of_the_charges_tried_at_fermi_levels": "above 5.43 eV", "formation_energy_in_r2scan_ev": 0.35, "bonds_of_the_added_K": "O at 2.68, O at 2.72, O at 2.83, O at 2.90, O at 2.99, O at 3.13 Å", "atoms_with_most_spin": [{"atom": "Si101", "spin": 0.51, "from_the_added_atom_angstrom": 3.1, "bonds": "O at 1.72, O at 1.83, O at 1.83, O at 1.85, O at 1.90 Å"}, {"atom": "O49", "spin": 0.1, "from_the_added_atom_angstrom": 4.0, "bonds": "Al at 1.79, Al at 1.82, Si at 1.85 Å"}], "other_minima": [{"uncorrected_energy_over_this_in_hse06_ev": 0.34, "unpaired_electrons": 1, "carriers": "some spread over the cell"}, {"uncorrected_energy_over_this_in_hse06_ev": 0.54, "unpaired_electrons": 1, "carriers": "on or beside the defect"}], "unpaired_electrons_tried_in_either_method": [1], "starts": {"HSE06": 3, "r²SCAN": 14}, "largest_force_ev_per_angstrom": 0.019, "relaxed_positions_of_atoms_that_moved_over_0.15_angstrom": {"Al19": [1.34, 4.25, 3.84], "Al21": [7.29, 1.66, 5.83], "O33": [3.22, 4.25, 4.17], "O34": [7.56, 5.13, 3.83], "O44": [2.72, 6.97, 0.75], "O45": [4.5, 2.49, 2.73], "O49": [1.9, 0.8, 2.71], "O59": [0.11, 1.62, 0.72], "O60": [1.73, 1.2, 6.22], "O61": [2.18, 9.32, 1.8], "O63": [0.22, 10.75, 8.19], "O65": [0.76, 2.68, 4.42], "O77": [9.76, 4.04, 4.4], "O81": [4.1, 4.88, 1.72], "O82": [1.95, 3.49, 2.25], "O98": [11.1, 2.33, 8.08], "Si100": [1.08, 1.18, 7.65], "Si101": [1.6, 1.06, 4.52], "Si106": [1.66, 8.19, 0.81], "Si110": [3.55, 3.74, 2.63], "K113": [4.35, 0.69, 5.94]}}], "notes_on_the_results": {"warnings": ["HSE06 often shares a hole between two O in silica, as at five of our six sites of Al there, where spin resonance finds it on one."]}}